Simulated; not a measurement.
{"material": "amorphous As₃₂Sb₁₆Se₅₂", "family": "chalcogenide glasses", "design": {"Ge": 0, "As": 32, "Sb": 16, "Si": 0, "Ga": 0, "chalcogens": {"Se": 100}}, "nominal_atomic_percent": {"As": 32, "Sb": 16, "Se": 52.0}, "method": "One small cell of this glass, which a learned potential quenched from the melt. r²SCAN-D3 in the DFT code relaxed the atoms without spin, in a cell whose volume the potential had set, and HSE06 was run on the result. A gap lies between a cell's highest filled and lowest empty levels at Γ. The gap without tail states leaves about four orbitals per hundred atoms out of each band. The formation energy is from the elements' crystals, with no correction. The quench is many orders of magnitude faster than any real melt's, and the glass has no hydrogen or pores, so a deposited film may be denser or lighter. This composition may crystallise or unmix when it is really melted. In tests r²SCAN-D3 lowered the potential's resting cells by 20 to 75 meV/atom, so the potential's structures are approximate. No glass with Sb and without Ge was compared with measurements. In such selenides this potential has given Sb four Se at 2.72 Å, where measured Ge–Ga–Sb–Se glasses have three at 2.58 Å, so this network may be its artefact.", "check_against_measurements": "None of these values has been checked against measurements.", "atoms_in_the_cell": {"As": 25, "Sb": 13, "Se": 41}, "shows_crystalline_order": false, "formation_energy_ev_per_atom": -0.057, "r2scan_gap_ev": 0.752, "r2scan_gap_without_tail_states_ev": 1.513, "hse06_gap_ev": 1.045, "hse06_gap_without_tail_states_ev": 1.941, "relaxation": {"converged": true, "steps": 24, "energy_change_ev": -3.118, "largest_force_left_ev_per_angstrom": 0.061}, "structure_from_the_learned_potential": {"cubic_cell_side_angstrom": 13.407, "positions_angstrom": {"As": [[4.591, 12.541, 5.448], [13.226, 10.98, 7.653], [7.418, 10.071, 12.086], [2.999, 0.798, 4.457], [11.702, 12.243, 9.157], [10.561, 8.739, 10.254], [0.777, 0.49, 1.665], [1.542, 12.824, 7.782], [0.145, 8.154, 12.592], [11.524, 12.253, 0.146], [0.373, 6.576, 5.954], [12.185, 1.874, 7.98], [0.073, 0.502, 9.595], [7.032, 6.407, 11.24], [11.934, 13.112, 2.595], [2.886, 10.921, 6.202], [0.068, 5.574, 2.153], [2.632, 8.748, 3.94], [2.555, 6.869, 7.134], [8.631, 5.309, 5.153], [6.66, 12.066, 1.97], [12.548, 9.977, 11.134], [9.48, 11.124, 3.902], [13.176, 4.228, 5.109], [2.777, 4.377, 7.202]], "Sb": [[2.492, 4.019, 10.703], [3.938, 12.344, 9.197], [5.659, 2.301, 11.838], [8.66, 1.597, 2.523], [9.187, 1.29, 10.975], [7.385, 8.932, 5.581], [5.134, 8.295, 1.195], [3.731, 7.683, 11.032], [8.906, 4.11, 8.589], [5.869, 3.455, 3.999], [10.836, 8.838, 7.515], [4.681, 12.802, 0.25], [11.032, 5.734, 12.869]], "Se": [[0.778, 9.629, 9.403], [9.123, 10.657, 10.435], [8.113, 7.847, 12.865], [12.834, 6.403, 11.107], [9.841, 3.528, 6.23], [4.981, 1.916, 0.934], [11.742, 7.917, 0.738], [8.497, 11.231, 6.133], [4.408, 4.399, 8.954], [0.254, 8.479, 4.495], [1.035, 0.873, 5.912], [2.298, 12.506, 2.884], [3.854, 7.04, 5.146], [4.341, 10.087, 7.87], [0.528, 12.349, 13.254], [6.467, 4.808, 6.135], [12.678, 4.009, 0.522], [11.592, 5.318, 3.676], [8.444, 11.087, 0.643], [7.505, 2.003, 8.896], [2.942, 1.517, 10.964], [5.059, 0.424, 7.402], [11.03, 3.06, 9.899], [5.977, 8.018, 9.786], [8.558, 7.561, 7.47], [6.333, 13.17, 11.627], [7.089, 1.236, 4.57], [10.966, 1.617, 3.734], [11.891, 11.3, 4.177], [12.085, 6.567, 7.622], [9.253, 8.722, 3.779], [10.596, 0.112, 7.43], [4.989, 5.866, 12.497], [4.122, 9.708, 12.655], [5.441, 10.274, 3.025], [8.123, 4.248, 2.835], [1.479, 4.06, 3.443], [11.042, 1.096, 13.087], [2.678, 7.626, 1.816], [8.186, 3.155, 12.448], [0.891, 4.038, 8.656]]}}, "structure_relaxed_by_dft": {"cubic_cell_side_angstrom": 13.407, "positions_angstrom": {"As": [[4.516, 12.258, 5.668], [13.363, 11.262, 7.254], [7.507, 9.736, 12.185], [2.724, 0.265, 4.582], [11.538, 12.322, 8.715], [10.756, 8.854, 10.294], [0.09, 13.186, 2.302], [1.55, 12.938, 8.096], [0.424, 8.761, 12.522], [11.644, 11.714, 13.402], [0.62, 6.412, 5.906], [12.329, 2.084, 7.879], [13.245, 0.525, 9.622], [6.788, 6.22, 11.472], [11.081, 12.465, 2.341], [3.008, 10.525, 6.55], [13.388, 5.481, 1.667], [2.692, 8.925, 4.12], [2.653, 6.99, 7.226], [9.029, 5.765, 5.647], [6.593, 12.214, 1.821], [12.683, 10.306, 10.817], [8.764, 10.766, 4.072], [12.373, 3.876, 4.421], [2.947, 4.49, 7.468]], "Sb": [[2.723, 3.85, 11.002], [3.959, 12.638, 9.607], [6.325, 2.312, 11.504], [8.652, 1.984, 2.62], [9.825, 0.905, 11.092], [6.996, 8.778, 6.288], [4.779, 8.85, 0.809], [3.849, 8.138, 10.41], [8.81, 3.941, 8.927], [6.032, 3.862, 4.056], [11.142, 8.806, 7.592], [4.77, 13.151, 0.101], [11.604, 6.082, 11.877]], "Se": [[0.62, 9.618, 8.895], [9.086, 10.552, 10.484], [8.323, 7.546, 12.813], [0.599, 6.827, 11.061], [9.724, 3.651, 6.525], [5.367, 2.168, 0.71], [11.809, 8.015, 0.246], [8.437, 10.945, 6.494], [4.568, 4.512, 9.257], [0.388, 8.489, 4.719], [1.737, 1.309, 6.503], [1.041, 12.006, 4.162], [3.752, 6.996, 5.085], [4.553, 10.11, 8.365], [0.568, 11.526, 0.585], [6.662, 5.506, 6.074], [12.3, 4.11, 13.395], [11.557, 5.813, 3.223], [8.333, 10.859, 0.796], [7.667, 1.709, 9.0], [2.814, 1.314, 11.103], [5.09, 0.292, 7.558], [11.141, 3.0, 9.931], [6.355, 7.892, 9.796], [8.896, 7.302, 7.641], [6.394, 13.086, 11.391], [7.116, 1.652, 4.755], [11.148, 1.996, 3.43], [11.15, 10.524, 3.775], [12.18, 6.43, 7.431], [8.009, 8.465, 3.92], [10.867, 0.434, 6.944], [4.655, 6.356, 12.546], [3.683, 10.119, 12.143], [4.821, 10.83, 2.675], [8.127, 4.538, 2.69], [0.884, 3.639, 2.992], [11.691, 0.691, 12.963], [2.795, 7.662, 1.844], [8.701, 2.754, 12.527], [1.08, 4.145, 8.95]]}}, "run_times": ["a learned potential's quench at 0.5 K/ps in LAMMPS, 4 melts to a run, 4 runs (400 atoms): 4,442 to 5,007 s each on 4 vCPUs (Intel Xeon).", "a learned potential's quench of 6 small cells in LAMMPS (79 atoms): 240 s on 4 vCPUs (AMD EPYC).", "r²SCAN-D3 relaxation, 6 runs (79 to 83 atoms): 105 to 339 s each on 16 vCPUs (AMD EPYC, Intel Xeon).", "r²SCAN-D3 single point, 6 runs (79 to 83 atoms): 8 to 23 s each on 16 vCPUs (AMD EPYC, Intel Xeon).", "HSE06 single point, 6 runs (79 to 83 atoms): 28 to 52 s each on 16 vCPUs (AMD EPYC)."]}